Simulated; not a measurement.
{"material": "amorphous Co₆₆B₂₂Ti₁₂", "nominal_atomic_percent": {"B": 22.0, "Co": 66.0, "Ti": 12.0}, "how_its_cells_were_made": "The learned potential PET-OMat-S 1.0 cooled 4 melts of about 100 atoms (starting temperature 2700 to 2900 K) at 75 to 81 K/ps, with its pressure corrected to DFT's, to 45% of their starting temperature, and then to 300 K in a few ps. VASP, in r²SCAN at one k-point, with collinear spin from a ferromagnetic start, then relaxed each glass's atoms and volume at 0 K. So fast a quench leaves more disorder than a real glass has, and the composition may really crystallise or unmix.", "cell": "Number 4 of 4. One cell's values scatter about the glass's.", "atoms_in_the_cell": {"B": 22, "Co": 66, "Ti": 12}, "structure": {"method": "A learned potential's quench, relaxed in r²SCAN by VASP.", "cubic_cell_side_angstrom": 10.047, "positions_angstrom": {"B": [[4.6, 7.94, 1.43], [0.93, 1.99, 6.67], [5.97, 3.75, 0.42], [2.81, 5.69, 4.26], [7.85, 0.63, 4.26], [6.51, 6.95, 6.95], [6.1, 6.96, 2.46], [4.3, 6.33, 4.97], [4.39, 9.98, 6.45], [9.25, 9.48, 4.09], [7.17, 1.14, 5.97], [7.37, 4.75, 4.82], [5.8, 3.51, 7.61], [6.94, 8.02, 5.59], [4.03, 2.81, 3.02], [0.1, 4.53, 8.22], [0.33, 9.67, 9.69], [5.35, 8.39, 9.74], [3.75, 5.64, 9.05], [2.36, 4.26, 5.11], [1.83, 4.13, 0.86], [5.17, 3.37, 5.97]], "Co": [[9.59, 1.34, 3.28], [4.4, 9.77, 8.48], [9.56, 7.32, 3.27], [2.44, 4.12, 2.86], [4.3, 4.39, 4.55], [5.41, 1.6, 6.92], [9.44, 3.92, 9.97], [8.43, 7.61, 7.35], [4.53, 9.96, 0.86], [7.16, 3.18, 6.23], [0.25, 0.21, 7.63], [8.39, 7.13, 1.21], [9.5, 6.39, 9.34], [4.11, 6.39, 2.87], [1.78, 5.18, 9.08], [0.57, 2.79, 1.67], [2.75, 7.64, 4.68], [7.52, 5.08, 0.47], [3.7, 3.8, 7.66], [2.77, 1.16, 7.34], [4.26, 0.75, 3.07], [0.78, 8.06, 8.37], [2.88, 8.74, 2.14], [8.5, 6.47, 5.22], [7.19, 2.85, 9.01], [2.65, 8.8, 7.08], [7.76, 5.66, 2.87], [3.21, 9.78, 4.85], [5.63, 4.92, 8.9], [1.1, 0.48, 1.38], [4.84, 7.95, 5.97], [5.23, 6.29, 0.65], [8.36, 9.47, 5.83], [1.44, 3.9, 6.83], [8.6, 8.88, 9.36], [4.83, 7.16, 8.2], [7.89, 2.96, 3.95], [6.59, 8.55, 1.24], [1.62, 6.77, 2.87], [0.94, 5.66, 4.93], [5.37, 2.23, 1.57], [9.33, 1.38, 9.85], [6.66, 0.5, 2.62], [0.92, 2.93, 4.64], [5.46, 5.3, 6.49], [6.77, 0.54, 9.99], [9.45, 2.76, 7.81], [3.84, 4.12, 0.39], [5.01, 8.56, 3.37], [2.93, 2.1, 1.21], [2.05, 1.39, 3.25], [9.25, 4.2, 5.82], [2.26, 0.16, 9.51], [7.99, 0.93, 7.89], [7.01, 7.06, 9.21], [2.7, 6.11, 1.04], [5.69, 2.28, 4.28], [0.2, 6.09, 7.09], [7.47, 8.36, 3.61], [6.16, 6.43, 4.45], [1.02, 9.18, 3.35], [0.36, 5.56, 1.28], [5.93, 9.96, 5.02], [0.73, 8.05, 0.89], [1.01, 0.48, 5.31], [9.09, 1.75, 5.7]], "Ti": [[9.65, 4.44, 3.27], [8.84, 9.67, 1.7], [7.86, 5.06, 7.71], [4.64, 2.02, 9.28], [2.81, 6.2, 6.84], [7.85, 2.61, 1.47], [0.51, 8.11, 5.7], [3.27, 2.21, 5.27], [5.71, 4.49, 2.58], [3.0, 7.84, 9.57], [6.46, 9.22, 7.58], [1.55, 2.6, 9.08]]}}, "density": {"method": "The volume that VASP's r²SCAN gave after the learned potential's quench.", "known_error": "Against 31 measured amorphous metals it was 3% high on average, and its root-mean-square error in a change was 9%.", "g_per_cm3": 7.7}}